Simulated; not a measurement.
{"formula": "Ba2ZnGaN", "space_group": "P2_1/m", "property": "plasma frequency and Fermi velocity", "method": {"name": "r²SCAN+rVV10", "program": "The DFT code and BoltzTraP2 26.3.1", "known_error": "In our tests on 28 metals, its plasma frequencies missed the measured ones by 13% in the median and were mostly too high, most of all in the magnets Fe and FeSn, at 1.7 and 2.6 times the measured."}, "notes": ["BoltzTraP2 interpolated the bands from 4162 irreducible k-points. The sums over the Fermi surface are at 300 K, without spin–orbit coupling. The plasma frequency is Drude's, unscreened. All electrons are taken to have one mean free path λ, which isn't calculated. Correlations that make electrons heavier are left out.", "These are the figures of the magnetic order that is given, and can change much with that order.", "The remaining notes are on the crystal's structure and ground state.", "r²SCAN+rVV10 can give a metal moments that are too large, or that the real one lacks, and can choose the wrong order."], "caution": "The crystal's structure or ground state is in some doubt; see the notes after the results.", "values": {"plasma_frequency_eV": 1.92, "rms_fermi_velocity_1e5_m_per_s": 2.94, "resistivity_times_mean_free_path_1e-16_ohm_m2": 51.3, "lowest_plasma_frequency_eV": 0.48, "highest_plasma_frequency_eV": 3.01, "resistivity_times_mean_free_path_along_best_axis_1e-16_ohm_m2": 28.0, "resistivity_times_mean_free_path_along_worst_axis_1e-16_ohm_m2": 350}, "structure": {"cell": {"a": 7.631, "b": 4.036, "c": 9.299, "beta": 109.45}, "sites": [["Ba", "2e", 0.1872, 0.25, 0.3793], ["Ba", "2e", 0.1959, 0.25, 0.962], ["Zn", "2e", 0.5563, 0.25, 0.7533], ["Ga", "2e", 0.6683, 0.25, 0.2964], ["N", "2e", 0.8231, 0.25, 0.8299]], "relaxed_in": "r²SCAN+rVV10", "starting_structure": "a calculated one from the Alexandria database"}, "ground_state": {"method": "r²SCAN+rVV10", "program": "dft", "energy_above_hull_meV_per_atom": 96, "magnetic_order": "antiferromagnetic"}, "notes_on_the_results": {"notes": ["The plasma frequency is 3.01 eV along b, 1.32 at 4° from a and 0.48 at 4° from the normal to the ab plane, with a root mean square of 1.92. On their own k-mesh, these sums have 0.44 states per eV and atom at the Fermi level.", "The resistivity times λ is 28.0 × 10⁻¹⁶ Ω m² along b, 50.2 at 2° from a and 350 at 2° from the normal to the ab plane, with a harmonic mean of 51.3.", "The remaining notes are on the crystal's structure and ground state.", "In its magnetic order, a distortion strains the crystal by up to 0.3% and shifts atoms by up to 0.01 Å, which is averaged out in the structure that is given."]}, "run_times": {"this_property": ["r²SCAN+rVV10 single point with band energies, 15 runs (20 atoms, 160 k-points, spin-polarised): from 2.1 min (bands at 74 k-points) to 8.3 min (bands at 693 k-points) on 16 vCPUs (Intel Xeon), summing to 69 min.", "BoltzTraP2, band interpolation and Boltzmann transport, 4 runs (20 atoms, 18 bands): from 4 s (74 irreducible k-points) to 9 s (1,431 irreducible k-points) on 4 vCPUs (AMD EPYC), summing to 22 s.", "BoltzTraP2, band interpolation and Boltzmann transport (20 atoms, 18 bands, 4,162 irreducible k-points): 41 s on 32 vCPUs (AMD EPYC).", "Together these used 19 vCPU-hours."]}}